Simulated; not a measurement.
{"formula": "MgZrSe2", "space_group": "P6_3/mmc", "property": "effective masses", "method": {"name": "r²SCAN without spin–orbit coupling or phonons, as the bare bands' conductivity masses, averaged over each edge's carriers at 300 K", "program": "The DFT code and BoltzTraP2 26.3.1", "known_error": "In our tests against HSE06 with spin–orbit coupling, r²SCAN's mean masses were 8% off for the electrons of 12 semiconductors and 13% off for the holes of nine, which were mostly too light."}, "notes": ["A carrier's mass is the harmonic mean over directions.", "The distance to the next band is the least at one k-point, among the states within 0.1 eV of the edge.", "Spin–orbit coupling splits a degenerate valence top, and can make the holes' density-of-states mass lighter.", "Coordinates of k are in the reciprocal axes of the conventional cell."], "structure": {"cell": {"a": 3.738, "c": 13.397}, "sites": [["Mg", "2a", 0, 0, 0], ["Zr", "2b", 0, 0, 0.25], ["Se", "4f", "1/3", "2/3", 0.1203]], "relaxed_in": "r²SCAN", "starting_structure": "a calculated one from the Open Quantum Materials Database"}, "values": {"electron_mass_mₑ": 0.66, "electron_masses_by_direction_mₑ": {"in the ab plane": 1.1, "along c": 0.37}, "electron_density_of_states_mass_mₑ": 2.6, "effective_density_of_conduction_states_at_300_K_per_cm3": 1.1e+20, "conduction_bottom_at": "near k = (0.14, 0.14, 0)", "distance_to_the_next_conduction_band_eV": 0.62, "hole_mass_mₑ": 0.49, "hole_masses_by_direction_mₑ": {"in the ab plane": 0.34, "along c": 3.9}, "hole_density_of_states_mass_mₑ": 1.9, "effective_density_of_valence_states_at_300_K_per_cm3": 6.7e+19, "valence_top_at": "H", "distance_to_the_next_valence_band_eV": 0.0}, "ground_state": {"method": "r²SCAN", "program": "dft", "energy_above_hull_meV_per_atom": 82, "magnetic_order": "none"}, "notes_on_the_results": {"notes": ["Two bands meet at the valence top, to within 5 meV.", "The remaining notes are on the crystal's structure and ground state.", "At its size, the gap in r²SCAN is typically 20 to 40% too narrow, by our tests, and can be under half the real one."]}, "run_times": {"this_property": ["r²SCAN single point with band energies, 3 runs (8 atoms, 243 k-points): from 6 s (bands at 1 k-point) to 22 s (bands at 155 k-points) on 4 vCPUs (AMD EPYC), summing to 36 s.", "r²SCAN single point with band energies, 4 runs (8 atoms, 243 k-points): from 8 s (bands at 247 k-points) to 9 s (bands at 320 k-points) on 16 vCPUs, summing to 35 s.", "BoltzTraP2, band interpolation and Boltzmann transport (8 atoms, 4 bands, 562 irreducible k-points): 31 s on 4 vCPUs (AMD EPYC).", "Together these used 14 vCPU-minutes."]}}